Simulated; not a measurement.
{"property": "capture of carriers at a defect's level", "host": "wurtzite ZnO", "formula": "ZnO", "space_group": "P6_3mc", "defect": "N on a site of O next to an interstitial Li", "symbol": "N_O–Li_i", "level": "(+1/0)", "method": "Every value is calculated by DFT, and not measured, in our plane-wave PAW DFT code. Each is under its method's name: the screened hybrid HSE06; DD-r²SCAN, which is r²SCAN with a share of 1/ε∞ = 0.229 of unscreened exact exchange; the middle-range hybrid HISS; or plain r²SCAN, whose gap is too narrow. The cell has 140 sites, on r²SCAN's lattice, with one mean-value k-point and smooth cutoffs centred on 510 eV (HSE06 and HISS) and 540 eV (DD-r²SCAN and r²SCAN). Each charge's start came from a search of many sites, shapes and spins in r²SCAN and HSE06, on an earlier build. HSE06 relaxed those starts. To find two states that a downhill path joins, one charge's structure is then given the other charge and relaxed. Each method relaxed both states at those spins, and followed each along the line through the minima, with closed shells kept unpolarised. Lower electronic states were searched for at both minima's structures, and not at the other points. The points take a looser SCF tolerance than the default, which moved a test's energy by under 0.2 meV. Where the carrier leaves its orbital on the defect, the difference of the two curves is extended as a straight line. Levels have Kumagai and Oba's correction (Phys. Rev. B 89, 195205), and count from that method's own band edges. The ions beyond the cell are added, as a second vibration that a point charge displaces, to the relaxation energies, Huang–Rhys factors, light, barriers and cross-sections. Cross-sections follow Alkauskas, Yan and Van de Walle (Phys. Rev. B 90, 075202), on each method's anharmonic curves. All take HSE06's electron–phonon coupling with the bands within 26 meV of the edge, uncorrected for the cell's charge, and a point charge's Sommerfeld factor at HSE06's harmonic mean mass. That analysis is by our own code. There is no spin–orbit coupling, dispersion term, vibrational entropy or narrowing of the gap by vibrations.", "lab_check": {"result": "This kind missed most of the marks that were set before it was compared with measurements. Only its levels passed. The figures are HSE06's, mostly for Si, Ge and GaN, and no gate oxide or silicon nitride was checked.", "levels": "Passed in HSE06 and DD-r²SCAN, and missed in the other two. 55 of 57 were found, and missed by 0.13 eV on average (10% of the gap), and by up to 0.67. DD-r²SCAN's missed by 0.13, HISS's by 0.18 and r²SCAN's by 0.28. Differences within a host missed by 0.14 eV, which is 90% of their mean size, though those over 0.2 eV had the right sign in 93% of pairs. The only three in oxides (Ga₂O₃ and ZnO) were all about 0.4 eV too shallow (34 to 71% of their depth). HSE06's gaps of GaN and AlN are 8% too narrow, and the other hybrids' 5 to 16% too wide. Oxides' gaps may be further off.", "relaxation_energies": "Missed. 20 were too large by 0.17 eV on average (53% of the measured mean), as an offset and not a factor, and the other hybrids' were larger still. In GaN about 0.07 eV of that comes from how the measured ones are defined. Changes within a host were good to 28%, and those over 0.1 eV had the right sign in 96% of pairs. Ten phonon energies were 37% too low, largely as they leave out the ions beyond the cell.", "light": "Missed. All 16 energies were too low, by 0.45 eV on average (17%; DD-r²SCAN's missed by 12% and HISS's by 11%) and by up to 1.3 in ZnO, though changes over 0.2 eV within a host all had the right sign. Ten widths in GaN were within 11% on average, but their order was unreliable.", "cross_sections": "Missed badly. 30 of 44 got a value. The 16 that release under three times their relaxation energy were off by a median factor of 10, and by up to 10⁵. The other 14 were off by a median factor of about 6,000, and by up to 10¹⁰ or more, nearly all too low, as were all 7 at attractive centres.", "barriers": "Missed. The cross-sections' own had a value for only 11, which missed by 0.02 eV on average, or as much as their size. Of the 16 classical barriers on the curves, 8 were under 0.1 eV, and the rest were 0.12 to 2.3 eV. So a high barrier or a small cross-section here doesn't show that the real capture is slow."}, "known_error": "A random sample, of 69 levels of 25 defects, was repeated in HSE06 in a cell about twice as large, at one k-point. In gaps over 2 eV the levels moved by 0.3% of the gap on average, the relaxation energies by 1.5% of their mean and the barriers by 5% of theirs. In narrower gaps those were 1.3%, 7% and 27%, the last mostly in a few cases. Cross-sections typically moved under twofold, but at worst by over 10⁵ (in Ge). By the later, fuller set of those repeats, about one in nine distances between the minima, and one in seven Huang–Rhys factors, moved by 10% or more. Searching 26 crossings in all coordinates changed their barriers by about 20% of their mean, and lowered 5 by over 0.1 eV. In a small cell, VASP's HSE06 repeated 172 sums of the two relaxation energies to 0.3% of their mean in the wider gaps, and to 0.5% in the narrower. In one more it ended in another electronic state, and was 55% higher. A barrier that rests on an extended curve is rough. Searching 61 defects again, with three times the random moves, found a lower state at 7 of their 183 stable charges (4%).", "definitions": "Q is the mass-weighted distance along the straight line from the higher charge's minimum (x = 0) to the lower's (x = 1). A charge's relaxation energy is its energy at the other's structure above its own minimum. Its phonon energy is from the cell's curvature along Q about that minimum, and its Huang–Rhys factor counts the phonons in its relaxation. A barrier on the curves is the least classical energy at which the two states meet, with the carrier at its band's edge. Tunnelling or a crossing off the line can make a real activation energy far lower, and a repulsive centre's field adds to it. Marcus's is (released − λ)²/4λ, for the mean relaxation energy λ, where the two are within twofold. A capture is inverted if it releases more than the final charge's relaxation energy. Light's energies are vertical ones, between the level and that band's edge. They're given where they lie in the gap and both charges keep the carrier on the defect, and don't show that it glows. A width is at half height, for a Gaussian. It takes one vibration along the line for all those in the cell, and so is narrower than they would give wherever soft and stiff ones both take part. A cross-section is for direct capture by many phonons alone, into one final structure, and is the coefficient over √(3kT/m), with the density-of-states mass. It leaves out capture through excited or hydrogen-like states, other vibrations, Auger capture and light, so a real one can be far larger. The carrier is taken to be in its band, though many oxides trap holes by themselves. A host's atom between the sites, with an empty site beside it, has sometimes just swung aside by about 1 Å, with its bonds whole. A small v is a vacancy.", "notes_with_values_in_HSE06_unless_they_name_another_method": ["Some of these results are doubtful; see the notes after them."], "band_gap_eV": {"HSE06": 2.54, "DD-r²SCAN": 3.35, "HISS": 3.46, "r²SCAN": 1.26}, "level_above_valence_band_eV": {"HSE06": 0.9, "DD-r²SCAN": 1.44, "HISS": 1.49, "r²SCAN": 0.18}, "distance_between_the_minima_u½Å": {"HSE06": 2.34, "DD-r²SCAN": 2.48, "HISS": 2.6, "r²SCAN": 1.7}, "longest_move_of_an_atom_Å": {"HSE06": 0.19, "DD-r²SCAN": 0.22, "HISS": 0.24, "r²SCAN": 0.1}, "part_of_each_relaxation_energy_from_ions_beyond_the_cell_eV": 0.21, "states": [{"charge": 1, "net_spin_μB": 1, "structure_in_HSE06": "One N lies on a 4-fold site of O, with 4 Zn at 1.96 to 2.17 Å and 1 Li at 2.46 Å. One Li lies between the sites, with 3 O at 1.92 to 1.94 Å, 6 Zn at 2.39 to 2.48 Å and 1 N at 2.46 Å. Those two atoms are 2.46 Å apart.", "relaxation_is_a_rough_one_from_an_extended_curve_in": "r²SCAN", "relaxation_energy_eV": {"HSE06": 0.69, "DD-r²SCAN": 0.78, "HISS": 0.89, "r²SCAN": 0.44}, "phonon_energy_meV": {"HSE06": 27, "DD-r²SCAN": 27, "HISS": 27, "r²SCAN": 26}, "Huang_Rhys_factor": {"HSE06": 21.0, "DD-r²SCAN": 24.0, "HISS": 28.0, "r²SCAN": 12.0}}, {"charge": 0, "net_spin_μB": 0, "structure_in_HSE06": "One N lies on a 4-fold site of O, with 4 Zn at 1.91 to 1.95 Å and 1 Li at 2.40 Å. One Li lies between the sites, with 3 O at 1.93 to 2.01 Å, 6 Zn at 2.34 to 2.52 Å and 1 N at 2.40 Å. Those two atoms are 2.40 Å apart.", "relaxation_energy_eV": {"HSE06": 0.85, "DD-r²SCAN": 0.96, "HISS": 1.09, "r²SCAN": 0.5}, "phonon_energy_meV": {"HSE06": 33, "DD-r²SCAN": 35, "HISS": 37, "r²SCAN": 29}, "Huang_Rhys_factor": {"HSE06": 22.0, "DD-r²SCAN": 24.0, "HISS": 27.0, "r²SCAN": 13.0}}], "electron_capture": {"reaction": "N_O–Li_i(+1) + e⁻ → N_O–Li_i(0)", "centre": "attractive", "energy_released_eV": {"HSE06": 1.64, "DD-r²SCAN": 1.91, "HISS": 1.97, "r²SCAN": 1.08}, "Marcus's_barrier_eV": {"HSE06": 0.25, "DD-r²SCAN": 0.31, "HISS": 0.24, "r²SCAN": 0.2}, "emitted_light_eV": {"HSE06": 0.79, "DD-r²SCAN": 0.95, "HISS": 0.88, "r²SCAN": 0.58}, "its_width_at_0_K_eV": {"HSE06": 0.44, "DD-r²SCAN": 0.46, "HISS": 0.49, "r²SCAN": 0.36}, "absorbed_light_that_frees_the_carrier_eV": {"HSE06": 2.33, "DD-r²SCAN": 2.69, "HISS": 2.86}, "doubts_on_the_cross_section": "The coupling along the line is very weak, as it is where symmetry forbids it, so other vibrations, or a band just past the edge, may carry the capture. An attractive centre often captures much faster through its hydrogen-like states.", "direct_multiphonon_cross_section_at_300_K_cm²": {"HSE06": 1.1e-18, "DD-r²SCAN": 3.5e-19, "HISS": 1.1e-18, "r²SCAN": 1.8e-18}, "its_range_among_the_hybrids_in_decades": 0.5, "in_HSE06": {"coupling_eV_per_u½Å": 0.0035, "coupling_taken_at": "N_O–Li_i(+1)", "Sommerfeld_factor_at_300_K": 8.9, "coefficient_at_300_K_cm³_per_s": 2.5e-11, "cross_section_cm²": {"150 K": 3.6e-19, "450 K": 2.3e-18}, "its_activation_energy_near_300_K_eV": 0.05}}, "hole_capture": {"reaction": "N_O–Li_i(0) + h⁺ → N_O–Li_i(+1)", "centre": "neutral", "energy_released_eV": {"HSE06": 0.9, "DD-r²SCAN": 1.44, "HISS": 1.49, "r²SCAN": 0.18}, "barrier_rests_on_an_extended_curve_in": "HSE06, DD-r²SCAN, HISS and r²SCAN", "barrier_on_the_curves_eV": {"HSE06": 0.01, "r²SCAN": 0.04}, "Marcus's_barrier_eV": {"HSE06": 0.01, "DD-r²SCAN": 0.09, "HISS": 0.06, "r²SCAN": 0.04}, "emitted_light_eV": {"HSE06": 0.22, "DD-r²SCAN": 0.66, "HISS": 0.6}, "its_width_at_0_K_eV": {"HISS": 0.41}, "absorbed_light_that_frees_the_carrier_eV": {"HSE06": 1.75, "DD-r²SCAN": 2.4, "HISS": 2.58, "r²SCAN": 0.68}, "direct_multiphonon_cross_section_at_300_K_cm²": {"HSE06": 4.9e-15, "DD-r²SCAN": 1.6e-16, "HISS": 2.2e-16, "r²SCAN": 7.8e-16}, "its_range_among_the_hybrids_in_decades": 1.5, "in_HSE06": {"coupling_eV_per_u½Å": 0.018, "coupling_taken_at": "N_O–Li_i(+1)", "Sommerfeld_factor_at_300_K": 1.0, "coefficient_at_300_K_cm³_per_s": 4.4e-08, "cross_section_cm²": {"150 K": 6.7e-15, "450 K": 3.9e-15}, "its_activation_energy_near_300_K_eV": -0.01}}, "agreement_between_methods": {"the_level_lies": {"in the gap's lower half": "HSE06, DD-r²SCAN, HISS and r²SCAN"}, "the_lower_barrier_on_the_curves_is": {"the hole's": "HSE06 and r²SCAN", "neither, within 0.05 eV or both too high": "DD-r²SCAN and HISS"}, "the_electron's_capture_is": {"inverted": "HSE06, DD-r²SCAN, HISS and r²SCAN"}, "the_hole's_capture_is": {"inverted": "HSE06, DD-r²SCAN and HISS", "not inverted": "r²SCAN"}, "range_of_λ_among_the_hybrids_as_percent_of_its_mean": 25}, "atoms_in_HSE06": {"orbital_that_takes_the_carrier": "By Löwdin's projections at x = 0.5 and one k-point, which can make like atoms differ, it has 63% on N1 (mostly p) and 7% on Zn4 (mostly d), and 2% on the half of the atoms that is furthest from the defect.", "bonds_and_near_distances_that_change_most_Å_from_+1_to_0": ["Zn4–N1 2.168 → 1.948", "Zn4–O6 1.935 → 2.014", "Zn4–O5 1.943 → 2.021", "O4–Zn4 1.943 → 2.020", "O3–Li1 1.936 → 2.009", "N1–Li1 2.464 → 2.402"], "columns": "atom | place at x = 0, in Å from the defect's middle | move to x = 1, in Å | moments at x = 0 and 1, in μB | Bader charges likewise", "nearest_atoms": ["N1 | 0.77 0.45 -0.85 | -0.01 -0.01 -0.04 | 0.64 0.00 | -1.23 -1.58", "Li1 | -0.77 -0.45 0.85 | 0.07 0.04 -0.04 | 0.01 0.00 | 0.87 0.87", "O1 | -0.80 1.32 1.59 | -0.01 0.01 0.04 | 0.02 0.00 | -1.34 -1.35", "O2 | 0.75 -1.35 1.60 | 0.01 -0.01 0.04 | 0.02 0.00 | -1.35 -1.35", "O3 | -2.32 -1.34 1.58 | 0.01 0.00 -0.01 | 0.00 0.00 | -1.35 -1.35", "Zn1 | 0.94 -1.47 -0.46 | 0.02 0.05 -0.03 | 0.03 0.00 | 1.24 1.20", "Zn2 | -0.81 1.55 -0.47 | 0.06 0.00 -0.01 | 0.03 0.00 | 1.24 1.20", "Zn3 | 2.44 1.41 -0.39 | -0.08 -0.04 0.05 | 0.04 0.00 | 1.27 1.23", "Zn4 | 0.85 0.50 -3.02 | -0.03 -0.03 0.18 | 0.09 0.00 | 1.30 1.23", "Zn5 | -2.52 -1.45 -0.45 | 0.03 0.02 -0.01 | 0.00 0.00 | 1.28 1.28", "Zn6 | 0.92 0.53 2.34 | 0.01 0.01 -0.01 | 0.00 0.00 | 1.29 1.28", "Zn7 | -0.79 -2.43 2.34 | 0.01 0.01 0.00 | 0.00 0.00 | 1.29 1.29", "Zn8 | -2.49 0.53 2.34 | 0.01 0.00 0.00 | 0.00 0.00 | 1.29 1.29", "O4 | 0.84 -1.37 -3.52 | 0.00 -0.02 -0.06 | 0.03 0.00 | -1.29 -1.31", "O5 | -0.78 1.42 -3.53 | -0.01 0.01 -0.05 | 0.03 0.00 | -1.30 -1.31", "O6 | 2.47 1.42 -3.57 | -0.03 -0.01 -0.03 | 0.01 0.00 | -1.30 -1.31"]}, "curves_in_HSE06": {"columns": "x | Q in u½Å | the cell's energy in eV above its own minimum, of N_O–Li_i(+1) | of N_O–Li_i(0). Brackets mark a point that the curve leaves out, as one charge's electrons are changing their state there or before it, and a dash one that wasn't obtained.", "points": ["-2.46 | -5.75 | 2.589 | (5.389)", "-1.77 | -4.15 | 1.389 | 3.883", "-1.14 | -2.66 | 0.589 | 2.537", "-0.53 | -1.25 | 0.134 | 1.411", "0.00 | 0.00 | 0.000 | 0.641", "0.25 | 0.59 | 0.030 | 0.372", "0.50 | 1.17 | 0.123 | 0.171", "0.75 | 1.76 | 0.281 | 0.044", "1.00 | 2.34 | (0.480) | 0.000", "1.45 | 3.39 | (0.931) | 0.158", "1.86 | 4.37 | (1.589) | 0.627", "2.26 | 5.29 | – | 1.433", "2.64 | 6.18 | – | 2.643"]}, "host_crystal": {"primitive_cell_Å": ["3.2354 0.0000 0.0000", "-1.6177 2.8020 0.0000", "0.0000 0.0000 5.2115"], "supercell_matrix": [[2, 4, -1], [1, -3, -1], [-4, -3, -1]], "nearest_image_Å": 12.4, "means_over_directions_in_r²SCAN": {"optical_permittivity": 4.36, "static_permittivity": 9.08, "mean_longitudinal_optical_phonon_meV": 70}, "masses_of_one_band_and_valley_in_HSE06": {"electron": {"density_of_states": 0.25, "harmonic_mean": 0.25}, "hole": {"density_of_states": 1.7, "harmonic_mean": 0.7}}}, "notes_on_the_results": {"notes_with_values_in_HSE06_unless_they_name_another_method": ["This N_O–Li_i(0) lies 0.09 eV above the lowest that was found at that charge, and so is metastable. The level between the two charges' lowest states is at 0.81 eV from the valence band's edge.", "In HSE06 and DD-r²SCAN the carrier changes its orbital on the defect between the minima. The curves keep to one orbital, so barriers beyond that change are less sure."]}, "run_times": ["HSE06 relaxation and search for lower electronic states in our DFT code, 4 runs (141 atoms): 22 to 37 s each on one H100.", "HSE06 in our DFT code: both charges' relaxations, the points of both curves, and the searches for lower electronic states (141 atoms): 214 s on one H100.", "HSE06 relaxation of the perfect supercell, and band edges in the primitive cell, in our DFT code (140 atoms): 13 s on one H200.", "HSE06 electron–phonon couplings with the band edges in our DFT code (141 atoms): 115 s on one H100.", "DD-r²SCAN in our DFT code: both charges' relaxations, the points of both curves, and the searches for lower electronic states (141 atoms): 261 s on one H100.", "DD-r²SCAN relaxation of the perfect supercell, and band edges in the primitive cell, in our DFT code (140 atoms): 17 s on one H200.", "HISS in our DFT code: both charges' relaxations, the points of both curves, and the searches for lower electronic states (141 atoms): 269 s on one H100.", "HISS relaxation of the perfect supercell, and band edges in the primitive cell, in our DFT code (140 atoms): 26 s on one H200.", "r²SCAN in our DFT code: both charges' relaxations, the points of both curves, and the searches for lower electronic states (141 atoms): 1,169 s on 32 vCPUs (Intel Xeon 6975P-C).", "r²SCAN relaxation of the perfect supercell, and band edges in the primitive cell, in our DFT code (140 atoms): 12 s on 32 vCPUs (AMD EPYC)."]}